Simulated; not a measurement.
{"formula": "CrNi2Ru", "space_group": "Pmmn", "property": "magnetic ground state among collinear orders", "method": {"name": "r²SCAN", "program": "dft", "known_error": "On metals of V to Ni other than oxides and halides in our tests, it told rightly whether a magnet has a net moment or is an antiferromagnet in 82 of 96, made strong magnets' net moments 14% too large on average, and gave moments to 13 of 22 that have no magnetic order. Its competing phases and elements may have used any of our builds. Put on one zero, their energies agreed within 0.13 meV per atom in nine of ten, but about one magnetic run in fifty ended in another state."}, "notes": ["The moments are spins alone, and a site's is that within a sphere whose radius is about 0.4 of its atom's shortest bond.", "r²SCAN puts the magnetic metals Cr, Fe and Co too low in energy beside many of their compounds, so one that has been made can seem unstable, most of all where that element is among its competing phases.", "Plain r²SCAN's moments in the antiferromagnetic metals that we tested were about right where the measured ones are large, but 1 to 2 μB too high where those are about 2 μB or less. Plain r²SCAN also gives moments, small or large, to many metals that have no magnetic order."], "caution": "Some of these results are doubtful; see the notes after them.", "structure": {"origin_choice": 2, "cell": {"a": 4.136, "b": 5.085, "c": 4.478}, "sites": [["Cr", "2a", 0.25, 0.25, 0.1636], ["Ni", "4e", 0.25, 0.498, 0.6549], ["Ru", "2b", 0.25, 0.75, 0.1641]], "relaxed_in": "r²SCAN", "starting_structure": "a calculated one from the Alexandria database"}, "values": {"magnetic_order": "antiferromagnetic", "kind_of_order_is_decided_in_this_method": true, "net_moment_μB_per_formula_unit": 0.0, "site_moments_μB": {"Cr": [2.34, -2.34], "Ni": [0.13, -0.13], "Ru": [0.93, -0.93]}, "list_of_orders": [{"order": "the ground state's order (spins opposed in all of the Cr–Ru pairs at 2.54 Å, none of the Cr–Cr pairs at 3.59 Å, none of the Cr–Ru pairs at 3.68 Å and all of the Cr–Cr pairs at 4.52 Å)", "energy_meV_per_magnetic_atom": -12.9}, {"order": "Cr opposed to Ru (spins opposed in all of the Cr–Ru pairs at 2.54 Å, none of the Cr–Cr pairs at 3.59 Å, all of the Cr–Ru pairs at 3.68 Å and none of the Cr–Cr pairs at 4.52 Å)", "energy_meV_per_magnetic_atom": 0}, {"order": "spins opposed in 3/4 of the Cr–Ru pairs at 2.54 Å, half of the Cr–Cr pairs at 3.59 Å, none of the Cr–Ru pairs at 3.68 Å and all of the Cr–Cr pairs at 4.52 Å (0.6 μB on Ru)", "energy_meV_per_magnetic_atom": 115}]}, "ground_state": {"method": "r²SCAN", "program": "dft", "energy_above_hull_meV_per_atom": 54}, "notes_on_the_results": {"notes": ["By their coarse meshes of k-points, the list's energies can be several meV off.", "Spins are parallel out to 4.14 Å, and opposed in all of the Cr–Cr pairs at 4.45 Å and in all at 4.48 Å. The spins form (001) layers 1.5 to 3.0 Å apart, two up and two down.", "This is the lowest state found from 22 collinear starts. The list's distances and energies, per Cr, are from rougher runs with fewer k-points, on the structure relaxed from parallel spins. With the two compared states relaxed and with the full k-points, this state lies 21 meV per Cr below the state that parallel spins led to. Some spins of a parallel start turned over by themselves, so there is no relaxed parallel state to compare with. The list leaves out further states, from +129 up.", "The ground state leaves out spin–orbit coupling, which is strong on Ru, and can change or remove the moments, and with them the order and any gap."]}}